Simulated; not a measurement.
{"formula": "V3Pd2Pt3", "space_group": "Immm", "property": "electric field gradients and quadrupole couplings", "method": {"name": "r²SCAN", "program": "our DFT code", "known_error": "These runs use our DFT code's usual PAW data, as the ground state did."}, "notes": ["The gradients are for atoms at rest. Vzz is the tensor's principal value of largest size. A coupling is the size of eQVzz/h, for the isotope's tabulated quadrupole moment Q (Stone, IAEA, INDC(NDS)-0833, 2021). A site's number counts its element's sites in the structure's order.", "Spin–orbit coupling is left out, which can move the gradients at and beside Pt. In our tests it moved some heavy elements' by next to nothing, and Bi's in Bi₂Se₃ by over half.", "The gradients are those of the magnetic state, whose order, uneven filling of the orbitals or slight distortion can give a site a gradient or an asymmetry that the structure's symmetry forbids. Where it makes a site's atoms differ, the largest is given. An NQR line leaves out the hyperfine field of that order, which would split it.", "The remaining notes are on the crystal's structure and ground state.", "r²SCAN can give a metal moments that are too large, or that the real one lacks, and can choose the wrong order.", "r²SCAN's large moments on V made several metals' volumes over 5% too large in our tests."], "caution": "Some of these results are doubtful; see the notes after them.", "structure": {"cell": {"a": 3.792, "b": 3.898, "c": 15.797}, "sites": [["V", "2a", 0, 0, 0], ["V", "4j", 0.5, 0, 0.3717], ["Pd", "4i", 0, 0, 0.2527], ["Pt", "2c", 0.5, 0.5, 0], ["Pt", "4j", 0.5, 0, 0.1202]], "relaxed_in": "r²SCAN", "starting_structure": "a calculated one from the Alexandria database"}, "values": {"sites": {"V1": {"Vzz_1e21_V_per_m2": 3.27, "asymmetry": 0.04, "isotope": "51V", "quadrupole_coupling_size_MHz": 4.12, "highest_NQR_line_MHz": 0.882}, "V2": {"Vzz_1e21_V_per_m2": 1.97, "asymmetry": 0.36, "isotope": "51V", "quadrupole_coupling_size_MHz": 2.47, "highest_NQR_line_MHz": 0.523}, "Pd": {"Vzz_1e21_V_per_m2": -2.84, "asymmetry": 0.72, "isotope": "105Pd", "quadrupole_coupling_size_MHz": 45.3, "highest_NQR_line_MHz": 12.5}, "Pt1": {"Vzz_1e21_V_per_m2": 6.47, "asymmetry": 0.57, "Vzz_axis": "along a"}, "Pt2": {"Vzz_1e21_V_per_m2": 13.1, "asymmetry": 0.43, "Vzz_axis": "along a"}}}, "ground_state": {"method": "r²SCAN", "program": "our DFT code", "energy_above_hull_meV_per_atom": 57, "magnetic_order": "antiferromagnetic"}, "notes_on_the_results": {"notes": ["By Löwdin's projections in our DFT code, Pt1's d orbitals hold 8.92 electrons, and dxy + dx²−y² − (dxz + dyz)/2 − dz² is −0.01, with z along the axis of Vzz; Pt2's d orbitals hold 8.96 electrons, and dxy + dx²−y² − (dxz + dyz)/2 − dz² is +0.02, with z along the axis of Vzz. These counts move charge from anions to cations, so they compare only between sites with like neighbours, and to about 0.03 electron. A positive imbalance makes Vzz more positive, but uneven p orbitals, which aren't counted, often outweigh it.", "The gradient at Pd, Pt1 and Pt2 is what is left of large parts that cancel. In our repeats of gradients over 0.3 × 10²¹ V/m² that passed our other checks, our DFT code's and VASP's sizes differed by over a quarter at 3 of 36 sites of Pd.", "At V1, V2 and Pd, a coarser mesh of k-points may change the gradient by up to a quarter, or by 0.04 × 10²¹ V/m² where it is small.", "We haven't compared a gradient at Pt1 and Pt2 with measurement, so the known error doesn't cover it.", "The remaining notes are on the crystal's structure and ground state.", "In its magnetic order, a distortion strains the crystal by up to 0.3% and shifts atoms by up to 0.03 Å, which is averaged out in the structure that is given."]}, "run_times": {"this_property": ["Our DFT code, r²SCAN single point with electric field gradients (16 atoms, 768 k-points, spin-polarised): 6.1 min on 16 vCPUs (Intel Xeon).", "Our DFT code, r²SCAN single point with electric field gradients on a coarser k-mesh as a check (16 atoms, 400 k-points, spin-polarised): 78 s on 16 vCPUs (Intel Xeon).", "Our DFT code, r²SCAN single point (16 atoms, 400 k-points, spin-polarised): 1.9 min on 16 vCPUs (AMD EPYC).", "Together these used 2.5 vCPU-hours."]}}